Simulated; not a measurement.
{"series": "On CoCl₂(10-14), one Co atom takes one hfac after another", "what_changes": "their number", "about": "These values are gathered from the members' own records, and the series may have further members that aren't given here. A pair of members is compared in the methods that have both. The methods disagree on it if two put it in opposite orders, each by more than any stated margin, and it's otherwise too close to tell if one is within that margin. Signs are counted likewise. A percentage is null where the mean size is within the margin. Agreement between methods doesn't show that they're right.", "quantities": [{"quantity": "the energy to take up the last ligand from its acid, in eV", "methods_and_checks": ["A model of a step in thermal atomic layer etching. Materials and reagents are varied systematically, so this pair needn't be a known or workable etch. Each value is the energy of its equation's right side less the left, so a large positive one is a very unfavourable step. What isn't in square brackets is a gas. Each gas is the one written molecule, though some would condense or form dimers, as those of Al and Ga do strongly. Plane-wave PAW DFT, with no zero-point terms. Learned potentials proposed the structures, r²SCAN+rVV10 converged them, and any other method is a single point on those. RPBE has no dispersion term, so can put a state that dispersion binds, as it does a large adsorbed molecule, far too high. This sort missed our check against the temperatures at which chlorosilanes and TiCl₄ begin to etch fluoride powders, which tests only an order. Over 17 cases, the energy of an atom's whole removal from one flat face in r²SCAN+rVV10 put 28 of 38 like pairs (74%) in the measured order, where the mark was 75% and chance gives 50%. Those cases rest on seven slabs, and no other ligand or sort of surface was tested. With two or more ligands on the atom, one search alone can miss a far lower form. "], "members": [{"member": "1", "note": "[surface] + Hhfac → [Co with 1 hfac] + HCl. hfac is hexafluoroacetylacetonate. HSE06-D3(BJ) is less sure here.", "r²SCAN+rVV10": 0.37, "HSE06-D3(BJ)": 0.57, "rev-vdW-DF2": 0.5, "RPBE": 1.07, "ωB97M-V": 0.32}, {"member": "2", "note": "[Co with 1 hfac] + Hhfac → [Co with 2 hfac] + HCl. hfac is hexafluoroacetylacetonate. HSE06-D3(BJ) is less sure here. Its own record lists a doubt.", "r²SCAN+rVV10": -0.01, "HSE06-D3(BJ)": 0.32, "rev-vdW-DF2": 0.16, "RPBE": 1.09, "ωB97M-V": 0.04}], "agreement": {"margin": 0.03, "all methods but RPBE": {"on_each_member's_sign": {"agree": 1, "disagree": 0, "too_close_to_tell": 1}, "on_each_pair's_order": {"agree": 1, "disagree": 0}}, "all methods": {"on_each_member's_sign": {"agree": 1, "disagree": 0, "too_close_to_tell": 1}, "on_each_pair's_order": {"agree": 0, "disagree": 0, "too_close_to_tell": 1}}, "HSE06-D3(BJ) against r²SCAN+rVV10": {"on_each_member's_sign": {"agree": 1, "disagree": 0, "too_close_to_tell": 1}, "on_each_pair's_order": {"agree": 1, "disagree": 0}, "mean_difference": 0.265, "mean_absolute_difference_as_percent_of_the_mean_size": 139.5, "mean_absolute_difference_in_changes_between_members_as_percent_of_their_mean_size": 34.2}, "rev-vdW-DF2 against r²SCAN+rVV10": {"on_each_member's_sign": {"agree": 1, "disagree": 0, "too_close_to_tell": 1}, "on_each_pair's_order": {"agree": 1, "disagree": 0}, "mean_difference": 0.15, "mean_absolute_difference_as_percent_of_the_mean_size": 78.9, "mean_absolute_difference_in_changes_between_members_as_percent_of_their_mean_size": 10.5}, "ωB97M-V against r²SCAN+rVV10": {"on_each_member's_sign": {"agree": 1, "disagree": 0, "too_close_to_tell": 1}, "on_each_pair's_order": {"agree": 1, "disagree": 0}, "mean_difference": 0.0, "mean_absolute_difference_as_percent_of_the_mean_size": 26.3, "mean_absolute_difference_in_changes_between_members_as_percent_of_their_mean_size": 26.3}, "RPBE against r²SCAN+rVV10": {"on_each_member's_sign": {"agree": 1, "disagree": 0, "too_close_to_tell": 1}, "on_each_pair's_order": {"agree": 0, "disagree": 0, "too_close_to_tell": 1}, "mean_difference": 0.9, "mean_absolute_difference_as_percent_of_the_mean_size": 473.7, "mean_absolute_difference_in_changes_between_members_as_percent_of_their_mean_size": 105.3}}}, {"quantity": "the energy for the atom to leave with its ligands, in eV", "methods_and_checks": ["A model of a step in thermal atomic layer etching. Materials and reagents are varied systematically, so this pair needn't be a known or workable etch. Each value is the energy of its equation's right side less the left, so a large positive one is a very unfavourable step. What isn't in square brackets is a gas. Each gas is the one written molecule, though some would condense or form dimers, as those of Al and Ga do strongly. Plane-wave PAW DFT, with no zero-point terms. Learned potentials proposed the structures, r²SCAN+rVV10 converged them, and any other method is a single point on those. RPBE has no dispersion term, so can put a state that dispersion binds, as it does a large adsorbed molecule, far too high. This sort missed our check against the temperatures at which chlorosilanes and TiCl₄ begin to etch fluoride powders, which tests only an order. Over 17 cases, the energy of an atom's whole removal from one flat face in r²SCAN+rVV10 put 28 of 38 like pairs (74%) in the measured order, where the mark was 75% and chance gives 50%. Those cases rest on seven slabs, and no other ligand or sort of surface was tested. With two or more ligands on the atom, one search alone can miss a far lower form. "], "members": [{"member": "1", "note": "[Co with 1 hfac] → [vacancy] + CoCl(hfac). HSE06-D3(BJ) is less sure here.", "r²SCAN+rVV10": 2.11, "HSE06-D3(BJ)": 2.19, "rev-vdW-DF2": 1.32, "RPBE": -0.31, "ωB97M-V": 2.5}, {"member": "2", "note": "[Co with 2 hfac] → [vacancy] + Co(hfac)₂. In r²SCAN+rVV10 another spin of Co(hfac)₂ lies within 0.3 eV, which the other methods didn't calculate and may prefer. HSE06-D3(BJ) is less sure here. Its own record lists a doubt.", "r²SCAN+rVV10": 1.63, "HSE06-D3(BJ)": 1.45, "rev-vdW-DF2": 0.85, "RPBE": -1.57, "ωB97M-V": 2.01}], "agreement": {"margin": 0.03, "all methods but RPBE": {"on_each_member's_sign": {"agree": 2, "disagree": 0}, "on_each_pair's_order": {"agree": 1, "disagree": 0}}, "all methods": {"on_each_member's_sign": {"agree": 0, "disagree": 2}, "on_each_pair's_order": {"agree": 1, "disagree": 0}}, "HSE06-D3(BJ) against r²SCAN+rVV10": {"on_each_member's_sign": {"agree": 2, "disagree": 0}, "on_each_pair's_order": {"agree": 1, "disagree": 0}, "mean_difference": -0.05, "mean_absolute_difference_as_percent_of_the_mean_size": 7.0, "mean_absolute_difference_in_changes_between_members_as_percent_of_their_mean_size": 54.2}, "rev-vdW-DF2 against r²SCAN+rVV10": {"on_each_member's_sign": {"agree": 2, "disagree": 0}, "on_each_pair's_order": {"agree": 1, "disagree": 0}, "mean_difference": -0.785, "mean_absolute_difference_as_percent_of_the_mean_size": 42.0, "mean_absolute_difference_in_changes_between_members_as_percent_of_their_mean_size": 2.1}, "ωB97M-V against r²SCAN+rVV10": {"on_each_member's_sign": {"agree": 2, "disagree": 0}, "on_each_pair's_order": {"agree": 1, "disagree": 0}, "mean_difference": 0.385, "mean_absolute_difference_as_percent_of_the_mean_size": 20.6, "mean_absolute_difference_in_changes_between_members_as_percent_of_their_mean_size": 2.1}, "RPBE against r²SCAN+rVV10": {"on_each_member's_sign": {"agree": 0, "disagree": 2}, "on_each_pair's_order": {"agree": 1, "disagree": 0}, "mean_difference": -2.81, "mean_absolute_difference_as_percent_of_the_mean_size": 150.3, "mean_absolute_difference_in_changes_between_members_as_percent_of_their_mean_size": 162.5}}}, {"quantity": "the energy of the whole removal from this site, in eV", "methods_and_checks": ["A model of a step in thermal atomic layer etching. Materials and reagents are varied systematically, so this pair needn't be a known or workable etch. Each value is the energy of its equation's right side less the left, so a large positive one is a very unfavourable step. What isn't in square brackets is a gas. Each gas is the one written molecule, though some would condense or form dimers, as those of Al and Ga do strongly. Plane-wave PAW DFT, with no zero-point terms. Learned potentials proposed the structures, r²SCAN+rVV10 converged them, and any other method is a single point on those. RPBE has no dispersion term, so can put a state that dispersion binds, as it does a large adsorbed molecule, far too high. This sort missed our check against the temperatures at which chlorosilanes and TiCl₄ begin to etch fluoride powders, which tests only an order. Over 17 cases, the energy of an atom's whole removal from one flat face in r²SCAN+rVV10 put 28 of 38 like pairs (74%) in the measured order, where the mark was 75% and chance gives 50%. Those cases rest on seven slabs, and no other ligand or sort of surface was tested. With two or more ligands on the atom, one search alone can miss a far lower form. "], "members": [{"member": "1", "note": "[surface] + Hhfac → [vacancy] + CoCl(hfac) + HCl. HSE06-D3(BJ) is less sure here.", "r²SCAN+rVV10": 2.48, "HSE06-D3(BJ)": 2.76, "rev-vdW-DF2": 1.82, "RPBE": 0.75, "ωB97M-V": 2.82}, {"member": "2", "note": "[surface] + 2 Hhfac → [vacancy] + Co(hfac)₂ + 2 HCl. In r²SCAN+rVV10 another spin of Co(hfac)₂ lies within 0.3 eV, which the other methods didn't calculate and may prefer. HSE06-D3(BJ) is less sure here. Its own record lists a doubt.", "r²SCAN+rVV10": 2.0, "HSE06-D3(BJ)": 2.33, "rev-vdW-DF2": 1.51, "RPBE": 0.58, "ωB97M-V": 2.37}], "agreement": {"margin": 0.03, "all methods but RPBE": {"on_each_member's_sign": {"agree": 2, "disagree": 0}, "on_each_pair's_order": {"agree": 1, "disagree": 0}}, "all methods": {"on_each_member's_sign": {"agree": 2, "disagree": 0}, "on_each_pair's_order": {"agree": 1, "disagree": 0}}, "HSE06-D3(BJ) against r²SCAN+rVV10": {"on_each_member's_sign": {"agree": 2, "disagree": 0}, "on_each_pair's_order": {"agree": 1, "disagree": 0}, "mean_difference": 0.305, "mean_absolute_difference_as_percent_of_the_mean_size": 13.6, "mean_absolute_difference_in_changes_between_members_as_percent_of_their_mean_size": 10.4}, "rev-vdW-DF2 against r²SCAN+rVV10": {"on_each_member's_sign": {"agree": 2, "disagree": 0}, "on_each_pair's_order": {"agree": 1, "disagree": 0}, "mean_difference": -0.575, "mean_absolute_difference_as_percent_of_the_mean_size": 25.7, "mean_absolute_difference_in_changes_between_members_as_percent_of_their_mean_size": 35.4}, "ωB97M-V against r²SCAN+rVV10": {"on_each_member's_sign": {"agree": 2, "disagree": 0}, "on_each_pair's_order": {"agree": 1, "disagree": 0}, "mean_difference": 0.355, "mean_absolute_difference_as_percent_of_the_mean_size": 15.8, "mean_absolute_difference_in_changes_between_members_as_percent_of_their_mean_size": 6.3}, "RPBE against r²SCAN+rVV10": {"on_each_member's_sign": {"agree": 2, "disagree": 0}, "on_each_pair's_order": {"agree": 1, "disagree": 0}, "mean_difference": -1.57, "mean_absolute_difference_as_percent_of_the_mean_size": 70.3, "mean_absolute_difference_in_changes_between_members_as_percent_of_their_mean_size": 64.6}}}, {"quantity": "the energy of the whole removal from the bulk crystal, in eV", "methods_and_checks": ["A model of a step in thermal atomic layer etching. Materials and reagents are varied systematically, so this pair needn't be a known or workable etch. Each value is the energy of its equation's right side less the left, so a large positive one is a very unfavourable step. What isn't in square brackets is a gas. Each gas is the one written molecule, though some would condense or form dimers, as those of Al and Ga do strongly. Plane-wave PAW DFT, with no zero-point terms. Learned potentials proposed the structures, r²SCAN+rVV10 converged them, and any other method is a single point on those. RPBE has no dispersion term, so can put a state that dispersion binds, as it does a large adsorbed molecule, far too high. This sort missed our check against the temperatures at which chlorosilanes and TiCl₄ begin to etch fluoride powders, which tests only an order. Over 17 cases, the energy of an atom's whole removal from one flat face in r²SCAN+rVV10 put 28 of 38 like pairs (74%) in the measured order, where the mark was 75% and chance gives 50%. Those cases rest on seven slabs, and no other ligand or sort of surface was tested. With two or more ligands on the atom, one search alone can miss a far lower form. "], "members": [{"member": "1", "note": "[Co's share of the crystal] + Hhfac → CoCl(hfac) + HCl.", "r²SCAN+rVV10": 1.93, "HSE06-D3(BJ)": 2.08, "rev-vdW-DF2": 1.59, "RPBE": 0.64, "ωB97M-V": 2.09}, {"member": "2", "note": "[Co's share of the crystal] + 2 Hhfac → Co(hfac)₂ + 2 HCl. In r²SCAN+rVV10 another spin of Co(hfac)₂ lies within 0.3 eV, which the other methods didn't calculate and may prefer. Its own record lists a doubt.", "r²SCAN+rVV10": 1.45, "HSE06-D3(BJ)": 1.66, "rev-vdW-DF2": 1.28, "RPBE": 0.47, "ωB97M-V": 1.64}], "agreement": {"margin": 0.03, "all methods but RPBE": {"on_each_member's_sign": {"agree": 2, "disagree": 0}, "on_each_pair's_order": {"agree": 1, "disagree": 0}}, "all methods": {"on_each_member's_sign": {"agree": 2, "disagree": 0}, "on_each_pair's_order": {"agree": 1, "disagree": 0}}, "HSE06-D3(BJ) against r²SCAN+rVV10": {"on_each_member's_sign": {"agree": 2, "disagree": 0}, "on_each_pair's_order": {"agree": 1, "disagree": 0}, "mean_difference": 0.18, "mean_absolute_difference_as_percent_of_the_mean_size": 10.7, "mean_absolute_difference_in_changes_between_members_as_percent_of_their_mean_size": 12.5}, "rev-vdW-DF2 against r²SCAN+rVV10": {"on_each_member's_sign": {"agree": 2, "disagree": 0}, "on_each_pair's_order": {"agree": 1, "disagree": 0}, "mean_difference": -0.255, "mean_absolute_difference_as_percent_of_the_mean_size": 15.1, "mean_absolute_difference_in_changes_between_members_as_percent_of_their_mean_size": 35.4}, "ωB97M-V against r²SCAN+rVV10": {"on_each_member's_sign": {"agree": 2, "disagree": 0}, "on_each_pair's_order": {"agree": 1, "disagree": 0}, "mean_difference": 0.175, "mean_absolute_difference_as_percent_of_the_mean_size": 10.4, "mean_absolute_difference_in_changes_between_members_as_percent_of_their_mean_size": 6.3}, "RPBE against r²SCAN+rVV10": {"on_each_member's_sign": {"agree": 2, "disagree": 0}, "on_each_pair's_order": {"agree": 1, "disagree": 0}, "mean_difference": -1.14, "mean_absolute_difference_as_percent_of_the_mean_size": 67.2, "mean_absolute_difference_in_changes_between_members_as_percent_of_their_mean_size": 64.6}}}]}